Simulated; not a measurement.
{"formula": "Mg(ClO4)2", "space_group": "P2_1/c", "property": "spin–orbit splittings at the band edges", "method": {"name": "r²SCAN with spin–orbit coupling", "program": "dft", "known_error": "In our tests on 11 semiconductors with no atom heavier than tellurium, r²SCAN's split-off energies were typically 5% under the measured ones (in Carrier and Wei, arXiv:cond-mat/0403409), while its gaps are usually too narrow, and its spin splittings have had only one test against measurement (Sakano et al., arXiv:1205.3005)."}, "notes": ["The bands, and so the gap, were made self-consistent with spin–orbit coupling, with no atom moved.", "The crystal has an inversion, which with time reversal keeps every level twofold, so no band's spins are split.", "Coordinates of k are in the reciprocal axes of the conventional cell.", "The remaining notes are on the crystal's structure and ground state.", "The gap in r²SCAN is typically 20 to 30% too narrow, by our tests."], "structure": {"cell": {"a": 4.874, "b": 8.482, "c": 7.865, "beta": 119.54}, "sites": [["Mg", "2a", 0, 0, 0], ["Cl", "4e", 0.308, 0.1705, 0.7491], ["O", "4e", 0.0621, 0.1199, 0.7906], ["O", "4e", 0.2765, 0.1606, 0.2158], ["O", "4e", 0.2882, 0.09, 0.5865], ["O", "4e", 0.388, 0.6441, 0.5749]], "relaxed_in": "r²SCAN", "starting_structure": "a measured one from the Crystallography Open Database"}, "values": {"r²SCAN_gap_without_the_coupling_eV": 6.55, "r²SCAN_gap_with_the_coupling_eV": 6.55, "valence_top_at": "zone-boundary point k = (0.5, 0, 0)", "conduction_bottom_at": "Γ", "valence_spin_splitting_meV": 0, "valence_spin_splitting_coefficient_α_eV_Å": 0, "conduction_spin_splitting_meV": 0, "conduction_spin_splitting_coefficient_α_eV_Å": 0}, "ground_state": {"method": "r²SCAN", "program": "dft", "energy_above_hull_meV_per_atom": 83, "magnetic_order": "none"}, "notes_on_the_results": {"notes": ["Without the coupling, neither edge is a threefold level that lies clear of the other bands, so no split-off energy is given."]}, "run_times": {"this_property": ["r²SCAN+SOC single point with band energies (22 atoms, 36 k-points, with a search for the band edges over many further k-points): 16 s on 16 vCPUs (AMD EPYC)."]}}